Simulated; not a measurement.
{"formula": "Li4Ca3Sn2N6", "space_group": "C2/m", "property": "Mössbauer parameters", "of": {"nucleus": "119Sn"}, "method": {"name": "r²SCAN", "program": "dft", "known_error": "In our tests its isomer shifts missed 27 measured ones by 0.12 mm/s on average, and its splittings were typically a quarter off, and too large for tin(II)."}, "notes": ["The parameters are for atoms at rest. Velocities are for the γ ray of 23.87 keV. The splitting has the sign of eQVzz, for the excited level's tabulated quadrupole moment Q of −132 mb (Stone, IAEA, INDC(NDS)-0833, 2021).", "The isomer shift is against CaSnO₃ or SnO₂, from the density at the nucleus by a straight line that is fitted to the measured shifts of 27 sites. How well it ranks similar crystals hasn't been tested.", "Spin–orbit coupling is left out, which can move the gradients at and beside Sn. In our tests it moved some heavy elements' by next to nothing, and Bi's in Bi₂Se₃ by over half.", "The remaining notes are on the crystal's structure and ground state.", "The gap in r²SCAN is typically 20 to 30% too narrow, by our tests."], "values": {"sites": {"Sn": {"isomer_shift_mm_per_s": 1.04, "quadrupole_splitting_mm_per_s": -1.67, "Vzz_1e21_V_per_m2": 18.4, "asymmetry": 0.78, "Vzz_axis": "towards a neighbouring N"}}}, "structure": {"cell": {"a": 5.894, "b": 11.01, "c": 6.255, "beta": 94.18}, "sites": [["Li", "8j", 0.1348, 0.3079, 0.8805], ["Ca", "2a", 0, 0, 0], ["Ca", "4h", 0, 0.165, 0.5], ["Sn", "4i", 0.3956, 0, 0.6963], ["N", "4i", 0.2532, 0, 0.3552], ["N", "8j", 0.2225, 0.3417, 0.1934]], "relaxed_in": "r²SCAN", "starting_structure": "a guess, made by putting other elements into a known structure and scaling its cell"}, "ground_state": {"method": "r²SCAN", "program": "dft", "energy_above_hull_meV_per_atom": 23, "magnetic_order": "none"}, "notes_on_the_results": {"notes": ["By Löwdin's projections, Sn's valence shell holds 0.97 s and 1.94 p electrons, of which the p orbital along the axis of Vzz holds 0.63 electrons, and the two across it 0.65 each on average. These counts move charge from anions to cations, so they compare only between sites with like neighbours, and to about 0.03 electron. In our tests an imbalance of under 0.2 electron followed the gradient poorly. In a few test crystals an s electron was worth about +3.6 mm/s of shift, and a p electron −0.4."]}, "run_times": {"this_property": ["r²SCAN single point with electric field gradients (15 atoms, 200 k-points): 11 s on 16 vCPUs (Intel Xeon).", "r²SCAN single point (15 atoms, 200 k-points): 8 s on 16 vCPUs (Intel Xeon).", "Together these used 5.1 vCPU-minutes."]}}